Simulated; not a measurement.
{"formula": "ScAs", "space_group": "Fm-3m", "property": "plasma frequency and Fermi velocity", "method": {"name": "r²SCAN", "program": "The DFT code and BoltzTraP2 26.3.1", "known_error": "In our tests on 28 metals, its plasma frequencies missed the measured ones by 13% in the median and were mostly too high, most of all in the magnets Fe and FeSn, at 1.7 and 2.6 times the measured."}, "notes": ["BoltzTraP2 interpolated the bands from 165 irreducible k-points. The sums over the Fermi surface are at 300 K, without spin–orbit coupling. The plasma frequency is Drude's, unscreened. All electrons are taken to have one mean free path λ, which isn't calculated. Correlations that make electrons heavier are left out."], "structure": {"cell": {"a": 5.475}, "sites": [["Sc", "4a", 0, 0, 0], ["As", "4b", 0.5, 0.5, 0.5]], "relaxed_in": "r²SCAN", "starting_structure": "a measured one from the Crystallography Open Database"}, "values": {"plasma_frequency_eV": 2.62, "rms_fermi_velocity_1e5_m_per_s": 7.14, "resistivity_times_mean_free_path_1e-16_ohm_m2": 52.2}, "ground_state": {"method": "r²SCAN", "program": "dft", "energy_above_hull_meV_per_atom": 0, "magnetic_order": "none"}, "run_times": {"this_property": ["r²SCAN single point with band energies, 3 runs (2 atoms, 10×10×10 k-mesh): from 2 s (bands at 165 k-points) to 3 s (bands at 72 k-points) on 4 vCPUs, summing to 7 s.", "BoltzTraP2, band interpolation and Boltzmann transport, 2 runs (2 atoms, 4 bands): 6 s (165 irreducible k-points) and 7 s (72 irreducible k-points) on 4 vCPUs (Intel Xeon).", "Together these used 80 vCPU-seconds."]}}